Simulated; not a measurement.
{"formula": "Ag7Sb", "space_group": "Fm-3m", "property": "relaxed structure and formation energy", "method": {"name": "r²SCAN", "program": "dft", "known_error": "On alloys and other crystals with few anions or none in our tests, it missed measured formation enthalpies by 0.05 eV per atom and volumes by 1.5% on average. Its competing phases and elements may have used any of our builds. Put on one zero, their energies agreed within 0.13 meV per atom in nine of ten, but about one magnetic run in fifty ended in another state."}, "notes": ["A learned potential took the relaxation's first steps, and DFT finished it. No distortion of lower symmetry was looked for, except any that an order of spins or orbitals brings, so the crystal may be unstable against one.", "The values with spin–orbit coupling rest on a further run, with no atom moved. All the others leave it out.", "The hull is built from a list of measured and predicted phases of these elements, in the same method. Most of those were relaxed by a learned potential and then loosely by DFT, which in a few left the potential's cell as it was.", "In our tests the cohesive energies of 22 transition metals missed by 0.4 eV per atom on average, and a compound carries its elements' errors in proportion.", "The states at the Fermi level are averaged over about 0.1 eV.", "A label such as Ag1 counts that element's sites, in the structure's order.", "The formation energy is relative to fcc Ag and rhombohedral Sb.", "Our list of phases has no other structure of this formula, so none was compared."], "structure": {"cell": {"a": 8.369}, "sites": [["Ag", "4a", 0, 0, 0], ["Ag", "24d", 0, 0.25, 0.25], ["Sb", "4b", 0.5, 0.5, 0.5]], "relaxed_in": "r²SCAN", "before_relaxation": {"source": "a calculated one from the Alexandria database", "space_group": "Fm-3m", "cell": {"a": 8.469}, "sites": [["Ag", "4a", 0, 0, 0], ["Ag", "24d", 0, 0.25, 0.25], ["Sb", "4b", 0.5, 0.5, 0.5]]}}, "values": {"formation_energy_eV_per_atom": 0.051, "energy_above_hull_meV_per_atom": 51, "cohesive_energy_eV_per_atom": 2.78, "band_gap_eV": 0.0, "states_at_fermi_level_per_eV_per_atom": 0.22, "unenhanced_sommerfeld_coefficient_mJ_per_K2_per_mol_of_atoms": 0.51, "density_g_per_cm3": 9.94, "volume_Å3_per_atom": 18.32, "magnetic_order": "none", "formation_energy_with_spin_orbit_eV_per_atom": 0.052, "band_gap_with_spin_orbit_eV": 0.0, "states_at_fermi_level_with_spin_orbit_per_eV_per_atom": 0.22, "dimensions_of_bonding": 3, "is_polar": false, "nearest_neighbours_Å": {"Ag–Ag": 2.96, "Ag–Sb": 2.96}, "neighbours": {"Ag1": "12 Ag at 2.96 Å [cuboctahedron]", "Ag2": "10 Ag at 2.96 Å and 2 Sb at 2.96 Å [cuboctahedron]", "Sb": "12 Ag at 2.96 Å [cuboctahedron]"}, "lowest_mixture_of_other_formulas": [{"formula": "Ag", "share_of_atoms": 0.875}, {"formula": "Sb", "share_of_atoms": 0.125}], "energy_above_that_mixture_meV_per_atom": 51}, "notes_on_the_results": {"notes": ["No lower state came from starting with parallel spins.", "Its electrons could fill whole bands, but these overlap the next by at least 1.12 eV."]}, "run_times": {"relaxation_and_ground_state": ["The learned potential PET-MAD, first guess at the structure, which DFT may not use (8 atoms): 13 s on 4 vCPUs (AMD EPYC).", "r²SCAN single point, 5 runs (8 atoms): from 6 s (6×6×6 k-mesh, light settings) to 10 s (9×9×9 k-mesh) on 4 vCPUs (AMD EPYC), summing to 37 s.", "r²SCAN relaxation (8 atoms, 7×7×7 k-mesh, 2 steps): 9 s on 4 vCPUs (AMD EPYC).", "r²SCAN single point with band energies (8 atoms, 7×7×7 k-mesh, bands at 68 k-points): 14 s on 4 vCPUs (AMD EPYC).", "r²SCAN single point with density of states (8 atoms, 5×5×5 k-mesh, 10×10×10 k-mesh for the density of states): 7 s on 4 vCPUs (AMD EPYC).", "r²SCAN+SOC single point with density of states (8 atoms, 5×5×5 k-mesh, 10×10×10 k-mesh for the density of states): 10 s on 16 vCPUs (AMD EPYC).", "Together these used 8.0 vCPU-minutes."]}}